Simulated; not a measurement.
{"formula": "Sc4PS2", "space_group": "Cmcm", "property": "plasma frequency and Fermi velocity", "method": {"name": "r²SCAN", "program": "The DFT code and BoltzTraP2 26.3.1", "known_error": "In our tests on 28 metals, its plasma frequencies missed the measured ones by 13% in the median and were mostly too high, most of all in the magnets Fe and FeSn, at 1.7 and 2.6 times the measured."}, "notes": ["BoltzTraP2 interpolated the bands from 949 irreducible k-points. The sums over the Fermi surface are at 300 K, without spin–orbit coupling. The plasma frequency is Drude's, unscreened. All electrons are taken to have one mean free path λ, which isn't calculated. Correlations that make electrons heavier are left out."], "values": {"plasma_frequency_eV": 2.22, "rms_fermi_velocity_1e5_m_per_s": 2.3, "resistivity_times_mean_free_path_1e-16_ohm_m2": 25.2, "lowest_plasma_frequency_eV": 2.09, "highest_plasma_frequency_eV": 2.44, "resistivity_times_mean_free_path_along_best_axis_1e-16_ohm_m2": 21.5, "resistivity_times_mean_free_path_along_worst_axis_1e-16_ohm_m2": 28.5}, "structure": {"cell": {"a": 3.643, "b": 11.894, "c": 12.075}, "sites": [["Sc", "4a", 0, 0, 0], ["Sc", "4c", 0, 0.4497, 0.25], ["Sc", "8f", 0, 0.2751, 0.6238], ["P", "4c", 0, 0.1064, 0.25], ["S", "8f", 0, 0.3635, 0.0628]], "relaxed_in": "r²SCAN", "starting_structure": "a calculated one from the Alexandria database"}, "ground_state": {"method": "r²SCAN", "program": "dft", "energy_above_hull_meV_per_atom": 43, "magnetic_order": "none"}, "notes_on_the_results": {"notes": ["The plasma frequency is 2.44 eV along c, 2.10 along a and 2.09 along b, with a root mean square of 2.22. On their own k-mesh, these sums have 0.67 states per eV and atom at the Fermi level.", "The resistivity times λ is 21.5 × 10⁻¹⁶ Ω m² along c, 26.6 along b and 28.5 along a, with a harmonic mean of 25.2."]}, "run_times": {"this_property": ["r²SCAN single point with band energies, 7 runs (14 atoms, 192 k-points): from 12 s (bands at 68 k-points) to 38 s (bands at 949 k-points) on 16 vCPUs (AMD EPYC), summing to 3.0 min.", "BoltzTraP2, band interpolation and Boltzmann transport, 4 runs (14 atoms): from 3 s (6 bands, 68 irreducible k-points) to 6 s (7 bands, 949 irreducible k-points) on 4 vCPUs (AMD EPYC), summing to 16 s.", "Together these used 50 vCPU-minutes."]}}